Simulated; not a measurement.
{"formula": "Sc3GaO6", "space_group": "R-3", "property": "band gap under pressure", "method": {"name": "r²SCAN, from cells of slightly less and more volume with the shape and atoms relaxed, at 0 K", "program": "dft", "known_error": "In our tests of r²SCAN on nine mostly stiff crystals without moments, the gap's dE/d ln V was on average 1.0 eV from the measured one and its dE/dP 7 meV per GPa, though a soft crystal's error per GPa can be many times that."}, "notes": ["The remaining notes are on the crystal's structure and ground state.", "The gap in r²SCAN is typically 20 to 30% too narrow, by our tests."], "caution": "The crystal's structure or ground state is in some doubt; see the notes after the results.", "values": {"gap_slope_with_pressure_meV_per_GPa": 19.2, "gap_slope_with_log_volume_eV": -3.64, "least_direct_gap_slope_with_log_volume_eV": -3.66, "hydrostatic_bulk_modulus_GPa": 190}, "structure": {"cell": {"a": 8.772, "c": 10.228}, "sites": [["Sc", "18f", 0.0421, 0.2674, 0.2057], ["Ga", "3a", 0, 0, 0], ["Ga", "3b", 0, 0, 0.5], ["O", "18f", 0.0253, 0.2076, 0.4006], ["O", "18f", 0.0272, 0.1867, 0.8791]], "relaxed_in": "r²SCAN", "starting_structure": "a calculated one from the Alexandria database"}, "ground_state": {"method": "r²SCAN", "program": "dft", "energy_above_hull_meV_per_atom": 11, "band_gap_eV": 4.96, "magnetic_order": "none"}, "notes_on_the_results": {"notes": ["With 2% less and more volume (steps of 0.02 in ln V), and the shape and atoms relaxed, the pressure changes by +3.95 and −3.64 GPa, which is a bulk modulus of 190 GPa. Each 1% of volume changes a by 0.31% and c by 0.38%.", "The r²SCAN gap changes by +72 meV when squeezed and by −73 meV when stretched, so dE/d ln V is −3.64 eV and dE/dP is 19.2 meV per GPa.", "The least direct gap changes by +73 meV when squeezed and by −73 meV when stretched, so its dE/d ln V is −3.66 eV and its dE/dP is 19.3 meV per GPa.", "The remaining notes are on the crystal's structure and ground state.", "Learned potentials relaxed some other structures of this formula and put them higher, and DFT didn't calculate them, so one may still be lower."]}, "run_times": {"this_property": ["r²SCAN relaxation in a fixed cell, 5 runs (20 atoms, 196 k-points): from 10 s (2 steps) to 56 s (5 steps) on 16 vCPUs, summing to 2.0 min.", "r²SCAN single point with band energies, 3 runs (20 atoms, 54 k-points, bands at 42 k-points): 4 to 16 s each on 16 vCPUs, summing to 29 s.", "Together these used 41 vCPU-minutes."]}}